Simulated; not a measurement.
{"property": "hyperfine couplings of a paramagnetic defect, as ESR and ENDOR would see them", "host": "polar orthorhombic HfO₂", "formula": "HfO2", "defect": "Al on a site of Hf next to F on a site of O", "symbol": "Al_Hf–F_O", "charge": 1, "spin_S": "1/2", "lies_on": "site 1 of O's 2 kinds (3 Hf at a mean 2.10 Å in the crystal)", "method": "Every coupling is calculated by DFT, and not measured, in the plane-wave PAW program VASP 6.6.1 (a patched build), with the tensors as in Szász, Hornos, Marsman and Gali (Phys. Rev. B 88, 075202). Each is under its method's name: the screened hybrid HSE06; DD-PBE0, an unscreened hybrid with a share of 1/ε∞ = 0.212 of exact exchange (with ε∞ from r²SCAN in our DFT code); the meta-GGA r²SCAN; or the GGA PBEsol. With less exact exchange a trapped carrier tends to spread further. The cell has 144 sites, on r²SCAN's lattice from our DFT code, with the Γ point alone, a cutoff of 400 eV and the PAW files Al_GW, F, Hf_sv and O. The starting structure and the spin came from an earlier search over sites, shapes and spins, in r²SCAN and HSE06 in our DFT code. HSE06 relaxed it at that spin, aiming at forces under 0.05 eV/Å. Each method was then made self-consistent at that one structure and spin, from HSE06's orbitals. The contact term includes VASP's perturbative term for the core's polarisation at F and O, which VASP finds with a GGA's potential in every method. It leaves out the frozen core's polarisation at Al and Hf. No quadrupole coupling is given for Hf, as the field gradient there depends too much on the PAW file or on spin–orbit coupling. The calculation is scalar-relativistic, with no spin–orbit coupling, and so has no g shift and no orbital term. It has no vibrations either. Nuclear spins, moments and abundances are from EasySpin's table, after Stone (IAEA INDC(NDS)-0658 and 0650).", "lab_check": "For nuclei other than transition-metal guests' own, the method passed its check against 73 measured couplings of 45 centres: HSE06's median error in a coupling's size was 7%, with 65 within 30%. DD-PBE0's was 7%, r²SCAN's 10% and PBEsol's 19%. HSE06's median error in 16 measured quadrupole couplings' sizes was 8%, and 58 of 71 centres had the point group of their source's model. Signs weren't checked, and many of the measured values were read from abstracts or from others' tables. Another 8 measured centres have no finished calculation.", "known_error": "In tests in HSE06 on a few centres, the largest coupling of the atom with the most spin changed by up to 7% in a cell twice as large (5 centres, in SiC, AlN, Si₃N₄ and HfO₂), by up to 3% with a higher cutoff and finer grids (9 centres), and by under 1% when relaxed further (10). In the first two of those tests, weaker couplings changed by up to 11% and 6%. All of those were at the Γ point. For five more centres in smaller cells of InGaZnO₄, In₂O₃ and ZnO, three of them at a mean-value point, the higher cutoff and finer grids changed none by over 4%. In narrower gaps the spin reaches further, and the errors are larger: for Se⁺ in Si, in PBEsol, 512 sites on a mesh changed the nearest Si's coupling by about 20%, and a weaker one by over a factor of two. Each PAW file was tested on a few small radicals or free ions, against all-electron X2C in PySCF in the same functional, with the coupling's operator by our own code. Each isotope below has VASP's error in a for the worst test with s-like spin, and for the worst with pure p or d spin, whose a comes from polarisation alone, where there was such a test. Those errors are percentages of the all-electron HSE06 value, and a positive one lies on the side away from zero. With p or d spin, much of r²SCAN's and PBEsol's difference from HSE06 in a is this error in the core's treatment, so b and the atoms' spins compare the functionals more fairly. The field gradients weren't tested in that way. Quadrupole couplings of B, Zn, Ga, Ge and In may be somewhat off. Searching 61 defects again, with three times the random moves, found a lower state at 7 of their 183 stable charges (4%).", "definitions": "Couplings are for H = S·A·I, with the state's whole spin S, and include the sign of the isotope's magnetic moment. The isotropic part a is the contact term. The axial part b is half of the dipolar principal value of largest size, so an axial tensor has a + 2b along its axis and a − b across it. At g = 2, 28.0 MHz splits a line by 1 mT. Vzz is the electric field gradient's principal value of largest size, and η is |Vxx − Vyy|/|Vzz|. In the methods other than HSE06, b and Vzz are from the principal values whose axes lie nearest to HSE06's. An atom's spin is the net spin, in electrons, of all the space that is nearer to it than to any other atom, so a vacancy's is shared among its neighbours. The parts by angular momentum are those within its PAW sphere, which misses much of a diffuse orbital and can take in some of a neighbour's. Places are in Å from the defect's middle. They and the axes are in the Cartesian frame of the primitive cell below. A small v is a vacancy.", "notes": ["The search met a lower state, at this charge or another, in which the host had rearranged further or another defect had formed. That state wasn't taken as a start.", "The quadrupole coupling of Al may be somewhat too small, through its PAW file.", "In the search for starts this host's cell held electrons even around isovalent Zr, so a weakly held electron may be partly the host's own."], "structure_in_HSE06": {"in_words": "One Al lies on a 7-fold site of Hf, with 5 O at 1.88 to 1.98 Å and 1 F at 2.32 Å. One F lies on a 3-fold site of O, with 2 Hf at 2.10 to 2.24 Å, 1 Al at 2.32 Å and 4 O at 2.46 to 2.68 Å. Those two atoms are 2.32 Å apart.", "atoms_as_element_x_y_z_spin": ["Al -0.19 -0.61 -0.97 -0.01", "F 0.19 0.61 0.97 0.00", "O 0.63 -1.74 -2.22 0.00", "O -0.98 0.95 -1.69 0.68", "O -1.57 -1.35 0.13 0.00", "O 0.94 -1.62 0.25 0.00", "O 1.25 0.59 -1.60 0.28", "Hf -0.72 2.39 1.61 0.00", "Hf 2.05 -0.45 1.60 0.00", "O -2.02 -1.54 -2.37 0.01", "O -2.37 1.30 0.83 0.00", "O 1.42 0.59 3.35 0.00", "O 2.78 1.27 0.82 0.00", "O 0.87 3.22 0.30 0.00", "O -1.20 1.29 3.36 0.00"]}, "spin_on_all_atoms_by_element": {"HSE06": {"Al": -0.01, "F": 0.0, "Hf": -0.01, "O": 1.03}, "DD-PBE0": {"Al": -0.01, "F": 0.0, "Hf": -0.01, "O": 1.03}, "r²SCAN": {"Al": -0.01, "F": 0.0, "Hf": -0.01, "O": 1.03}, "PBEsol": {"Al": -0.01, "F": 0.0, "Hf": -0.01, "O": 1.02}}, "isotopes": {"²⁷Al": {"I": "5/2", "γ/2π_MHz/T": 11.103, "Q_barn": 0.1466, "natural_abundance_percent": 100.0, "tests_on_radicals": {"with s-like spin": {"all_electron_a_in_HSE06_MHz": 640, "VASP's_error_percent": {"HSE06": -1, "r²SCAN": -5, "PBEsol": 0}}, "with pure p spin": {"all_electron_a_in_HSE06_MHz": -118, "VASP's_error_percent": {"HSE06": 4, "r²SCAN": 11, "PBEsol": -4}}, "VASP's_error_in_b_in_HSE06_percent": 0}}, "¹⁹F": {"I": "1/2", "γ/2π_MHz/T": 40.078, "natural_abundance_percent": 100.0, "tests_on_radicals": {"with s-like spin": {"all_electron_a_in_HSE06_MHz": 999, "VASP's_error_percent": {"HSE06": -1, "r²SCAN": 7, "PBEsol": 0}}, "with pure p spin": {"all_electron_a_in_HSE06_MHz": 153, "VASP's_error_percent": {"HSE06": 32, "r²SCAN": 205, "PBEsol": 59}}, "VASP's_error_in_b_in_HSE06_percent": 1}}, "¹⁷O": {"I": "5/2", "γ/2π_MHz/T": -5.774, "Q_barn": -0.0256, "natural_abundance_percent": 0.038, "tests_on_radicals": {"with s-like spin": {"all_electron_a_in_HSE06_MHz": -275, "VASP's_error_percent": {"HSE06": 3, "r²SCAN": 15, "PBEsol": 6}}, "with pure p spin": {"all_electron_a_in_HSE06_MHz": -58.8, "VASP's_error_percent": {"HSE06": 5, "r²SCAN": 69, "PBEsol": 19}}, "VASP's_error_in_b_in_HSE06_percent": 2}}, "¹⁷⁷Hf": {"I": "7/2", "γ/2π_MHz/T": 1.728, "Q_barn": 3.37, "natural_abundance_percent": 18.6, "tests_on_radicals": {"with pure d spin": "none", "with s-like spin": {"all_electron_a_in_HSE06_MHz": 511, "VASP's_error_percent": {"HSE06": 10, "r²SCAN": 10, "PBEsol": 12}}, "VASP's_error_in_b_in_HSE06_percent": -7}}}, "about_the_shells": "No symmetry was imposed on the runs. The approximate point group has those of the crystal's operations that keep the nearby atoms within 0.07 Å (0.2 Å in a flexible network, if its bonds match), and the main spins and their couplings within 15%, in HSE06 or on a mesh if one was run. Spins and tensors are averaged over it, since the supercell and its k-point often have less symmetry than the defect. Where they split like nuclei by more than that, the group found is too low. A shell is the nuclei of one element that lie about as far from the defect's middle and whose principal values match within about 5% of the largest, by symmetry or by chance. Its values are their mean, and its place, neighbours and axis are those of one of them. Only the defect's own atoms, those with the most spin and the most strongly coupled are given, and none that lies nearly as close to the defect's image in the next cell. The values are for one frozen structure, whose spin can be gathered on fewer atoms than ESR finds. A real centre that hops or tunnels between like distortions shows their average, and one on another of the host's sites may differ.", "approximate_point_group": "C1", "shells": [{"nucleus": "²⁷Al", "count": 1, "role": "the defect's own", "place_Å": "-0.19 -0.61 -0.97", "from_the_nearest_atom_with_the_most_spin_Å": 1.89, "neighbours": "5 O at 1.88 to 1.98 Å", "spin_on_each_atom": {"HSE06": -0.012, "DD-PBE0": -0.011, "r²SCAN": -0.011, "PBEsol": -0.008}, "spin_in_its_sphere_in_HSE06": {"s": -0.004, "p": -0.005, "d": -0.002}, "isotropic_a_MHz": {"HSE06": -34.4, "DD-PBE0": -33.2, "r²SCAN": -31.1, "PBEsol": -27.5}, "axial_b_MHz": {"HSE06": 0.75, "DD-PBE0": 0.74, "r²SCAN": 0.61, "PBEsol": 0.69}, "principal_values_in_HSE06_MHz": [-35.7, -34.6, -32.9], "axis_of_b_in_HSE06": "-0.46 0.81 -0.35", "quadrupole_coupling_eQVzz/h_MHz": {"HSE06": 11.1, "DD-PBE0": 11.1, "r²SCAN": 10.7, "PBEsol": 10.9}, "η_in_HSE06": 0.11}, {"nucleus": "¹⁹F", "count": 1, "role": "the defect's own", "place_Å": "0.19 0.61 0.97", "from_the_nearest_atom_with_the_most_spin_Å": 2.92, "neighbours": "2 Hf at 2.10 to 2.24 Å and 1 Al at 2.32 Å", "spin_on_each_atom": {"HSE06": -0.002, "DD-PBE0": -0.002, "r²SCAN": -0.001, "PBEsol": -0.001}, "isotropic_a_MHz": {"HSE06": -8.5, "DD-PBE0": -8.09, "r²SCAN": -8.56, "PBEsol": -5.48}, "core's_part_of_a_in_HSE06_MHz": 0.49, "axial_b_MHz": {"HSE06": 1.72, "DD-PBE0": 1.74, "r²SCAN": 1.6, "PBEsol": 2.04}, "principal_values_in_HSE06_MHz": [-10.7, -9.78, -5.06], "axis_of_b_in_HSE06": "0.45 -0.16 0.88"}, {"nucleus": "¹⁷O", "count": 1, "role": "the one with the most spin in HSE06", "place_Å": "-0.98 0.95 -1.69", "neighbours": "1 Al at 1.89 Å and 2 Hf at 2.30 to 2.55 Å", "spin_on_each_atom": {"HSE06": 0.678, "DD-PBE0": 0.661, "r²SCAN": 0.626, "PBEsol": 0.55}, "spin_in_its_sphere_in_HSE06": {"s": 0.011, "p": 0.564}, "isotropic_a_MHz": {"HSE06": -52.4, "DD-PBE0": -48.4, "r²SCAN": -87.2, "PBEsol": -31.3}, "core's_part_of_a_in_HSE06_MHz": 90.8, "axial_b_MHz": {"HSE06": -106, "DD-PBE0": -103, "r²SCAN": -98.1, "PBEsol": -83.8}, "principal_values_in_HSE06_MHz": [-264, 53.4, 52.8], "axis_of_b_in_HSE06": "0.96 0.24 0.12", "quadrupole_coupling_eQVzz/h_MHz": {"HSE06": -10.7, "DD-PBE0": -10.4, "r²SCAN": -9.57, "PBEsol": -7.88}, "η_in_HSE06": 0.42}, {"nucleus": "¹⁷O", "count": 1, "place_Å": "1.25 0.59 -1.60", "from_the_nearest_atom_with_the_most_spin_Å": 2.26, "neighbours": "1 Al at 1.98 Å, 2 Hf at 2.08 to 2.25 Å and 1 O at 2.26 Å", "spin_on_each_atom": {"HSE06": 0.283, "DD-PBE0": 0.292, "r²SCAN": 0.302, "PBEsol": 0.318}, "spin_in_its_sphere_in_HSE06": {"s": 0.009, "p": 0.245}, "isotropic_a_MHz": {"HSE06": -55.9, "DD-PBE0": -53.1, "r²SCAN": -67.5, "PBEsol": -39.6}, "core's_part_of_a_in_HSE06_MHz": 39.9, "axial_b_MHz": {"HSE06": -46.8, "DD-PBE0": -48.0, "r²SCAN": -49.3, "PBEsol": -49.6}, "principal_values_in_HSE06_MHz": [-150, -9.56, -8.63], "axis_of_b_in_HSE06": "0.93 -0.36 0.13", "quadrupole_coupling_eQVzz/h_MHz": {"HSE06": -3.61, "DD-PBE0": -3.74, "r²SCAN": -3.82, "PBEsol": -3.99}, "η_in_HSE06": 0.19}, {"nucleus": "¹⁷O", "count": 1, "place_Å": "-3.73 0.58 -1.71", "from_the_nearest_atom_with_the_most_spin_Å": 2.78, "neighbours": "3 Hf at 2.01 to 2.21 Å", "spin_on_each_atom": {"HSE06": 0.03, "DD-PBE0": 0.032, "r²SCAN": 0.038, "PBEsol": 0.048}, "spin_in_its_sphere_in_HSE06": {"s": 0.001, "p": 0.027}, "isotropic_a_MHz": {"HSE06": -6.44, "DD-PBE0": -6.13, "r²SCAN": -8.48, "PBEsol": -4.82}, "core's_part_of_a_in_HSE06_MHz": 4.47, "axial_b_MHz": {"HSE06": -5.49, "DD-PBE0": -5.66, "r²SCAN": -6.73, "PBEsol": -7.67}, "principal_values_in_HSE06_MHz": [-17.4, -1.01, -0.89], "axis_of_b_in_HSE06": "1.00 -0.09 0.02", "quadrupole_coupling_eQVzz/h_MHz": {"HSE06": 1.76, "DD-PBE0": 1.72, "r²SCAN": 1.61, "PBEsol": 1.52}, "η_in_HSE06": 0.39}, {"nucleus": "¹⁷⁷Hf", "count": 1, "place_Å": "2.28 2.29 -0.97", "from_the_nearest_atom_with_the_most_spin_Å": 3.6, "neighbours": "7 O at 2.08 to 2.24 Å", "spin_on_each_atom": {"HSE06": -0.002, "DD-PBE0": -0.002, "r²SCAN": -0.002, "PBEsol": -0.001}, "spin_in_its_sphere_in_HSE06": {"d": -0.002}, "isotropic_a_MHz": {"HSE06": -9.22, "DD-PBE0": -9.26, "r²SCAN": -10.9, "PBEsol": -10.3}, "axial_b_MHz": {"HSE06": 0.28, "DD-PBE0": 0.28, "r²SCAN": 0.26, "PBEsol": 0.24}, "principal_values_in_HSE06_MHz": [-9.72, -9.3, -8.66], "axis_of_b_in_HSE06": "-0.54 0.84 0.03"}, {"nucleus": "¹⁷⁷Hf", "count": 1, "place_Å": "-0.62 2.25 -3.54", "from_the_nearest_atom_with_the_most_spin_Å": 2.3, "neighbours": "7 O at 2.01 to 2.30 Å", "spin_on_each_atom": {"HSE06": -0.007, "DD-PBE0": -0.007, "r²SCAN": -0.007, "PBEsol": -0.005}, "spin_in_its_sphere_in_HSE06": {"d": -0.006}, "isotropic_a_MHz": {"HSE06": -9.11, "DD-PBE0": -8.58, "r²SCAN": -8.66, "PBEsol": -6.96}, "axial_b_MHz": {"HSE06": -0.23, "DD-PBE0": -0.21, "r²SCAN": -0.21, "PBEsol": -0.13}, "principal_values_in_HSE06_MHz": [-9.56, -9.0, -8.76], "axis_of_b_in_HSE06": "0.54 0.72 -0.44"}, {"nucleus": "¹⁷⁷Hf", "count": 1, "place_Å": "-3.01 2.28 -0.92", "from_the_nearest_atom_with_the_most_spin_Å": 2.55, "neighbours": "7 O at 2.01 to 2.55 Å", "spin_on_each_atom": {"HSE06": -0.001, "DD-PBE0": -0.001, "r²SCAN": -0.002, "PBEsol": -0.001}, "spin_in_its_sphere_in_HSE06": {"d": -0.003}, "isotropic_a_MHz": {"HSE06": -5.37, "DD-PBE0": -5.25, "r²SCAN": -5.68, "PBEsol": -4.47}, "axial_b_MHz": {"HSE06": 0.85, "DD-PBE0": 0.86, "r²SCAN": 0.81, "PBEsol": 0.83}, "principal_values_in_HSE06_MHz": [-6.31, -6.13, -3.68], "axis_of_b_in_HSE06": "0.84 -0.35 -0.41"}], "agreement_between_methods": {"about": "Each is against HSE06. The overlap is 1 − Σ|s − s′|/Σ(|s| + |s′|) over all atoms, and is 1 where their spins are the same. The counts and the mean are over the shells above that have a principal value of 5 MHz or more in HSE06, and the mean is of the changes' sizes, in the principal value whose axis lies nearest to that of HSE06's largest. DD-PBE0 has nearly HSE06's share of exact exchange in this host, so their agreement is little test.", "DD-PBE0": {"overlap_of_the_atoms'_spins": 0.98, "shells_with_the_same_sign_of_a": "8 of 8", "same_strongest_shell": true, "mean_change_in_the_largest_principal_value_percent": 2}, "r²SCAN": {"overlap_of_the_atoms'_spins": 0.95, "shells_with_the_same_sign_of_a": "8 of 8", "same_strongest_shell": true, "mean_change_in_the_largest_principal_value_percent": 10}, "PBEsol": {"overlap_of_the_atoms'_spins": 0.88, "shells_with_the_same_sign_of_a": "8 of 8", "same_strongest_shell": true, "mean_change_in_the_largest_principal_value_percent": 17}}, "host_crystal": {"space_group": "Pca2_1", "primitive_cell_Å": ["0.0000 5.0301 0.0000", "0.0000 0.0000 5.0588", "5.2461 0.0000 0.0000"], "supercell_matrix": [[-2, 1, -1], [1, -2, -1], [-1, -2, 1]], "nearest_image_Å": 12.4}, "run_times": ["a rough start in PBEsol or PBEsol+U, an HSE06 relaxation, and the couplings in HSE06 and then in the three other methods, in VASP (144 atoms): 4,789 s on 16 vCPUs (AMD EPYC)."]}